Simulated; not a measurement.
{"formula": "BaV2As2", "space_group": "I4/mmm", "property": "altermagnetism and spin splitting", "method": {"name": "r²SCAN", "program": "dft", "known_error": "Its classing of a given order agreed with a second analysis for all 137 antiferromagnets in our tests, so it is as sure as the calculated order and structure."}, "notes": ["In the calculated order, spins are opposed in all of the V–V pairs at 2.83 Å and in none at 4.00 Å. The real crystal's pattern can be another.", "The remaining notes are on the crystal's structure and ground state.", "r²SCAN's large moments on V made several metals' volumes over 5% too large in our tests."], "caution": "The crystal's structure or ground state is in some doubt; see the notes after the results.", "values": {"is_altermagnet": false, "largest_spin_moment_within_a_sphere_μB": 1.55}, "structure": {"cell": {"a": 3.998, "c": 13.9}, "sites": [["Ba", "2a", 0, 0, 0], ["V", "4d", 0, 0.5, 0.25], ["As", "4e", 0, 0, 0.3608]], "relaxed_in": "r²SCAN", "starting_structure": "a calculated one from the Alexandria database"}, "ground_state": {"method": "r²SCAN", "program": "dft", "energy_above_hull_meV_per_atom": 0, "magnetic_order": "antiferromagnetic"}, "notes_on_the_results": {"notes": ["It isn't an altermagnet, since a translation takes one spin's atoms to the other's, which makes the two spins' bands the same at every k-point. None of the orders that were searched is one.", "The remaining notes are on the crystal's structure and ground state.", "Only some starts reach its moments, and DFT often gives such a metal moments that the real one lacks, so this one's may not be real."]}}